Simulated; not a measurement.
{"formula": "LaRhBi", "space_group": "Pnma", "property": "optical response and colour of a metal", "method": {"name": "r²SCAN", "program": "dft", "known_error": "In our tests on 21 metals, its reflectance near 633 nm missed the measured one by 4 percentage points in the median, but by 19 to 28 in copper, TiN and AuAl₂, and in an earlier test by 38 in VN."}, "notes": ["The spectrum is that of independent particles, without local fields or spin–orbit coupling. The free electrons' damping isn't calculated, but taken as 0.1 eV. The transitions between bands are smeared by 0.1 eV, and their lifetimes, which would smooth peaks and dips, are left out.", "A reflectance is a flat surface's at normal incidence, and the colour is that of its mirror reflection in daylight. They and ε are means over polarisations. The film is free-standing and has that mean ε, and the sunlight is AM1.5G. The sphere is far smaller than the wavelength, and a value for a range is a mean over photon energy. The dip is the lowest clear local minimum from 390 to 750 nm, and its place is only rough.", "r²SCAN misplaces the f levels of La, so the transitions from or to them are unreliable.", "The lowest plasmon is taken as the first energy at which ε₁ rises through zero with an ε₂ under 2, or under 5 if that zero is sharp. The strongest peak of energy loss can lie far higher. Over 8 eV ε₁ often grazes zero, so the plasmon can be many eV wide, and another zero could have counted. Its energy hasn't been tested against measurement."], "structure": {"cell": {"a": 7.64, "b": 4.839, "c": 8.024}, "sites": [["La", "4c", 0.0198, 0.25, 0.1969], ["Rh", "4c", 0.2934, 0.25, 0.9226], ["Bi", "4c", 0.1811, 0.25, 0.5912]], "relaxed_in": "r²SCAN", "starting_structure": "a calculated one from the Alexandria database"}, "values": {"unscreened_plasma_energy_of_free_electrons_eV": 2.94, "least_unscreened_plasma_energy_over_polarisations_eV": 2.77, "polarisation_of_plasmon_and_onset": "along b", "lowest_plasmon_eV": 12.14, "interband_onset_eV": null, "reflectance_percent": {"450 nm": 44, "550 nm": 45, "633 nm": 41, "650 nm": 41}, "permittivity_at_633_nm": {"ε1": 8.2, "ε2": 13}, "dip_in_reflectance": {"wavelength_nm": 630, "reflectance_percent": 41}, "interband_ε2": {"0.5 eV": 28, "0.75 eV": 21, "1 eV": 15, "1.25 eV": 14, "1.5 eV": 15, "2 eV": 13, "3 eV": 14, "5 eV": 9.3}, "colour_CIELAB": {"L*": 72, "a*": -3, "b*": -1, "C*": 3}, "sunlight_absorbed_by_an_opaque_piece_percent": 54, "daylight_through_a_10_nm_film_percent": 29, "width_of_hyperbolic_range_eV": 0.0, "absorption_of_a_small_sphere_in_water_um2_per_um3": {"400 to 700 nm": 12, "700 to 1350 nm": 6.7}, "mean_interband_ε2_from_800_to_2500_nm": 17}, "ground_state": {"method": "r²SCAN", "program": "dft", "energy_above_hull_meV_per_atom": 36, "magnetic_order": "none"}, "notes_on_the_results": {"notes": ["The free electrons' plasma energy is 2.94 eV (2.8 along a, 3.1 along b and 2.9 along c). The plasmon is given for light polarised along b, where the crystal conducts best. That polarisation's ε₁ first rises through zero at 1.17 eV, but with an ε₂ of 12 that is too damped to count as a plasmon. The lowest zero that is sharp, or has little loss, is the plasmon at 12.14 eV.", "Up to 8 eV, the mean ε₂ of the transitions between bands has a local peak of 16 at 2.4 eV. For light polarised along b, the ε₂ of the transitions between bands is already over 1 at 0.3 eV, the lowest energy that is looked at, so no onset is given. A clear window, in which it stays under 1 just above the plasmon, is looked for only where the plasmon lies under 5 eV.", "At 633 nm, depending on the polarisation, it reflects 43% along a, 38% along b and 42% along c, a contrast of 5 points.", "The absorption of a small sphere of it in water has no strong, clear peak between 0.5 and 5 eV, but rises to 53 μm² per μm³ by 5 eV. The sphere's plasmon needs ε₁ near −3.5 and a small ε₂.", "From 0.82 eV to 1.17 eV, ε₁ is negative for one polarisation and positive for another, and that is the widest of several such stretches. But to count as hyperbolic it has to be larger in size than ε₂ in both, and no such range is 0.05 eV wide. Within that stretch it comes nearest at 0.90 eV, where ε is 4.1 + 12i along a, −6.5 + 20i along b and −2.8 + 21i along c.", "The remaining notes are on the crystal's structure and ground state.", "Another structure of this formula, one built by analogy with a form of TbRhBi, in space group P-62m, lies 7 meV per atom below the crystal."]}, "run_times": {"this_property": ["r²SCAN single point with independent-particle optics (12 atoms, 192 k-points, 96-point k-mesh for the optics, 239 bands, k·p interpolation between the k-points): 8.4 min on 4 vCPUs (Intel Xeon)."]}}